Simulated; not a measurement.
{"formula": "LiSr2(CN2)I3", "space_group": "Fd-3m", "property": "phonon spectrum", "method": {"name": "harmonic phonons by finite displacements in r²SCAN", "program": "The DFT code for the forces and phonopy 4.13 for the interpolation, with our own scripts for the force constants and sums", "known_error": "In our tests of r²SCAN on insulators without moments, the highest optical frequency at Γ, without any longitudinal shift, was typically 1.3% from the measured one (91 crystals) and the entropy at 298 K 1.2% (62), with nine in ten within about 6 and 4%, but one soft polar mode was 30% too low."}, "notes": ["The force constants are from frozen waves at 2 distinct wavevectors, on a superlattice that is at least 15 Å across.", "The LO–TO splitting is from Born charges and ε∞ found by perturbation theory with r²SCAN.", "The sums over the modes are given whether or not the crystal survives to each temperature, and leave out anharmonicity and thermal expansion.", "An instability between the calculated wavevectors could be missed, as could a weak one to a uniform strain.", "The Debye temperature is that of a Debye spectrum with the same mean frequency, and can lie far from the usual one, which rests on the sound waves.", "The dispersion's lines are in the reciprocal axes of the conventional cell, and run from Γ up to the wave that doubles the primitive cell. A point with * is interpolated, which is least sure for the lowest branches, and can make a real mode imaginary. At ζ = 0 the longitudinal modes have their shift for that direction. Only the lowest and the highest modes are listed, and … stands for the rest.", "The values leave out spin–orbit coupling.", "The remaining notes are on the crystal's structure and ground state.", "The gap in r²SCAN is typically 20 to 30% too narrow, by our tests.", "With spin–orbit coupling a gap in r²SCAN is usually too narrow, so it needn't be nearer the real one than the gap without."], "caution": "The crystal's structure or ground state is in some doubt; see the notes after the results.", "values": {"has_imaginary_modes": false, "highest_frequency_cm-1": 2091, "optical_frequencies_at_gamma_cm-1": [45, 45, 45, 46, 46, 48, 48, 53, 53, 53, 54, 54, 54, 56, 56, 56, 65, 65, 65, 67, 67, 67, 72, 72, 72, 72, 74, 74, 74, 77, 86, 86, 86, 87, 87, 87, 91, 91, 91, 93, 93, 93, 99, 99, 104, 104, 104, 105, 105, 109, 109, 109, 145, 145, 145, 145, 172, 182, 182, 182, 198, 198, 198, 205, 205, 205, 209, 211, 211, 211, 221, 221, 227, 227, 227, 259, 259, 259, 260, 261, 261, 261, 263, 263, 271, 271, 298, 298, 298, 668, 668, 668, 670, 670, 671, 671, 671, 1298, 1298, 1298, 1300, 2028, 2028, 2028, 2091], "frequencies_at_zone_boundary_cm-1": {"X": [32, 32, 37, 37, 44, 44, 45, 45, 45, 45, 53, 53, 53, 53, 60, 60, 62, 62, 65, 65, 67, 67, 70, 70, 71, 71, 71, 71, 77, 77, 81, 81, 85, 85, 85, 85, 85, 85, 85, 85, 89, 89, 90, 90, 91, 91, 102, 102, 103, 103, 110, 110, 114, 114, 119, 119, 133, 133, 159, 159, 185, 185, 204, 204, 205, 205, 210, 210, 216, 216, 217, 217, 222, 222, 222, 222, 233, 233, 239, 239, 244, 244, 260, 260, 267, 267, 285, 285, 291, 291, 296, 296, 669, 669, 669, 669, 671, 671, 671, 671, 1298, 1298, 1299, 1299, 2026, 2026, 2067, 2067]}, "dispersion_cm-1": {"(ζ, 0, 0)": {"ζ = 0": [0, 0, 0, 45, 45, 45, 46, 46, 48, 48, 53, 53, 53, 54, 54, 56, 56, 56, 61, 65, 65, 65, 67, 67, 67, 72, 72, 72, 72, 74, 74, 74, 77, "…", 1298, 1298, 1298, 1300, 2028, 2028, 2042, 2091], "ζ = 1/2*": [19, 19, 38, 44, 44, 44, 46, 46, 47, 50, 50, 52, 52, 52, 55, 60, 60, 61, 62, 63, 63, "…", 1298, 1300, 2027, 2027, 2049, 2085], "ζ = 1": [32, 32, 37, 37, 44, 44, 45, 45, 45, 45, 53, 53, 53, 53, 60, 60, 62, 62, 65, 65, 67, 67, 69, 69, 71, 71, 71, 71, 77, 77, "…", 671, 671, 1298, 1298, 1299, 1299, 2026, 2026, 2067, 2067]}, "(ζ, ζ, 0)": {"ζ = 0": [0, 0, 0, 45, 45, 45, 46, 46, 48, 48, 53, 53, 53, 54, 54, 56, 56, 56, 61, 65, 65, 65, 67, 67, 67, 72, 72, 72, 72, 74, 74, 74, 77, "…", 1298, 1298, 1298, 1300, 2028, 2028, 2042, 2091], "ζ = 1/2*": [27, 30, 41, 43, 44, 45, 45, 46, 48, 48, 49, 51, 52, 53, 58, "…", 1299, 2027, 2027, 2054, 2080], "ζ = 1": [32, 32, 37, 37, 44, 44, 45, 45, 45, 45, 53, 53, 53, 53, 60, 60, 62, 62, 65, 65, 67, 67, 69, 69, 71, 71, 71, 71, 77, 77, "…", 671, 671, 1298, 1298, 1299, 1299, 2026, 2026, 2067, 2067]}, "(ζ, ζ, ζ)": {"ζ = 0": [0, 0, 0, 45, 45, 45, 46, 46, 48, 48, 53, 53, 53, 54, 54, 56, 56, 56, 61, 65, 65, 65, 67, 67, 67, 72, 72, 72, 72, 74, 74, 74, 77, "…", 1298, 1298, 1298, 1300, 2028, 2028, 2042, 2091], "ζ = 1/4*": [18, 18, 32, 44, 44, 45, 45, 46, 49, 49, 50, 50, 53, 54, 54, 55, 61, 61, 63, 65, 65, 66, 66, "…", 1298, 1300, 2027, 2027, 2046, 2087], "ζ = 1/2*": [33, 33, 36, 36, 45, 45, 46, 46, 46, 51, 51, 52, 54, 55, 55, 56, 60, 65, 65, 65, 65, 65, 65, 65, 65, 71, "…", 1299, 1299, 2027, 2027, 2053, 2081]}}, "density_of_states": {"bin_width_cm-1": 200, "percent_of_modes": [59, 26, 0, 7, 0, 0, 4, 0, 0, 0, 4]}, "mean_frequency_cm-1": 288, "mean_frequency_by_element_cm-1": {"Li": 214, "Sr": 105, "C": 853, "N": 552, "I": 70}, "debye_temperature_of_the_mean_frequency_K": 552, "widest_gap_cm-1": 726, "branch_groups": [{"branches": 60, "range_cm-1": [0, 172], "kinetic_energy_percent": {"I": 59, "Sr": 37}}, {"branches": 32, "range_cm-1": [182, 299], "kinetic_energy_percent": {"N": 48, "Li": 36, "C": 11}}, {"branches": 8, "range_cm-1": [668, 674], "kinetic_energy_percent": {"C": 67, "N": 33}}, {"branches": 4, "range_cm-1": [1298, 1300], "kinetic_energy_percent": {"N": 100}}, {"branches": 2, "range_cm-1": [2026, 2028], "kinetic_energy_percent": {"C": 72, "N": 28}}, {"branches": 2, "range_cm-1": [2042, 2091], "kinetic_energy_percent": {"C": 71, "N": 29}}], "zero_point_energy_meV_per_atom": 53.5, "vibrational_free_energy_meV_per_atom": {"50 K": 52, "100 K": 47, "200 K": 24, "298 K": -8, "600 K": -145, "1000 K": -384}, "vibrational_entropy_J_per_K_mol_atoms": {"50 K": 6.3, "100 K": 15.0, "200 K": 27.3, "298 K": 35.4, "600 K": 51.0, "1000 K": 63.0}, "isochoric_heat_capacity_J_per_K_mol_atoms": {"50 K": 9.6, "100 K": 15.4, "200 K": 19.6, "298 K": 21.2, "600 K": 23.1, "1000 K": 24.0}, "isochoric_specific_heat_at_298_K_J_per_g_K": 0.316, "mean_on_site_force_constant_N_per_m": {"Li": 19, "Sr": 70, "C": 856, "N": 473, "I": 41}, "rms_displacement_along_one_axis_at_298_K_Å": {"Li": 0.181, "Sr": 0.121, "C": 0.106, "N": 0.118, "I": 0.133}, "rms_displacement_along_one_axis_at_0_K_Å": {"Li": 0.11, "Sr": 0.047, "C": 0.059, "N": 0.065, "I": 0.047}}, "structure": {"origin_choice": 2, "cell": {"a": 15.328}, "sites": [["Li", "16c", 0, 0, 0], ["Sr", "32e", 0.283, 0.283, 0.283], ["C", "16d", 0.5, 0.5, 0.5], ["N", "32e", 0.4536, 0.4536, 0.4536], ["I", "48f", 0.3235, 0.125, 0.125]], "relaxed_in": "r²SCAN", "starting_structure": "a measured one from the Crystallography Open Database"}, "ground_state": {"method": "r²SCAN", "program": "dft", "energy_above_hull_meV_per_atom": 0, "magnetic_order": "none"}, "notes_on_the_results": {"notes": ["The optical frequencies at Γ are without the shift of the longitudinal modes, which takes none above the highest.", "The zone's boundary is listed only where a wave doubles the cell. The softest mode there has 72% of its kinetic energy on I and 23% on Sr, and moves the atoms mostly across the wavevector. I moves furthest.", "The remaining notes are on the crystal's structure and ground state.", "The ground state's band edges weren't searched for again with spin–orbit coupling, so its gap with that may be too wide."]}, "run_times": {"this_property": ["r²SCAN single point (36 atoms, 16 k-points): 20 s on 4 vCPUs (AMD EPYC).", "r²SCAN single point, 19 runs: from 21 s (36 atoms, 16 k-points) to 45 s (72 atoms, 8 k-points) on 16 vCPUs (AMD EPYC), summing to 9.7 min.", "r²SCAN DFPT permittivity and Born charges with their ground state (36 atoms, 16 k-points, further k-points of its own for the field's response): 42 s on 16 vCPUs (AMD EPYC).", "phonopy, phonon spectrum and thermal properties from given force constants (36 atoms): 6 s on 4 vCPUs (AMD EPYC).", "phonopy, phonon density of states from given force constants (36 atoms): 3 s on 4 vCPUs (AMD EPYC).", "phonopy, phonon dispersion from given force constants (36 atoms): 2 s on 4 vCPUs (AMD EPYC).", "Together these used 2.8 vCPU-hours."]}}